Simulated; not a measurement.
{"formula": "EuYTl2", "space_group": "P4/mmm", "property": "Bader charges", "method": {"name": "r²SCAN, with Bader's analysis of the density", "program": "our DFT code", "known_error": "In our tests on over 100 crystals, our DFT code's and VASP's mean charges of an element differed by 0.01 e in the median, and by about 0.3 e at most, in perchlorates, where our DFT code's match a calculation with all the electrons."}, "notes": ["A Bader charge is not an oxidation state: in a salt it's usually smaller, and in an alloy it also counts how the atoms share the space.", "Our own script averages the atoms' charges, and gives any maximum of the density on a bond between two like atoms of a non-metal or metalloid to those atoms.", "Electrons between the atoms, as in an electride, count as an atom's unless the density has a maximum there.", "The values leave out spin–orbit coupling.", "The remaining notes are on the crystal's structure and ground state.", "r²SCAN puts Eu's filled 4f levels too high, which narrows the gap of a compound of divalent Eu or closes it, and its volume can be 5% too small.", "r²SCAN can choose the wrong magnetic order in a metal."], "caution": "The crystal's structure or ground state is in some doubt; see the notes after the results.", "values": {"mean_charges_e": {"Eu": 1.18, "Y": 1.51, "Tl": -1.35}, "mean_basin_volumes_Å3": {"Eu": 22.9, "Y": 18.6, "Tl": 37.2}}, "structure": {"cell": {"a": 3.87, "c": 7.733}, "sites": [["Eu", "1a", 0, 0, 0], ["Y", "1b", 0, 0, 0.5], ["Tl", "2h", 0.5, 0.5, 0.2671]], "relaxed_in": "r²SCAN", "starting_structure": "a calculated one from the Alexandria database"}, "ground_state": {"method": "r²SCAN", "program": "our DFT code", "energy_above_hull_meV_per_atom": 5, "magnetic_order": "ferromagnetic", "kind_of_order_is_decided_in_this_method": false}, "notes_on_the_results": {"notes": ["The remaining notes are on the crystal's structure and ground state.", "Learned potentials relaxed some other structures of this formula and put them higher, and DFT didn't calculate them, so one may still be lower.", "The magnetic order is undecided, since the lowest states are too close to rank with confidence."]}, "run_times": {"this_property": ["Our DFT code, r²SCAN single point with Bader charges (4 atoms, 1,728 k-points, spin-polarised): 84 s on 4 vCPUs (Intel Xeon)."]}}